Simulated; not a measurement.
{"formula": "Si", "space_group": "Cmcm", "property": "band gap under pressure", "method": {"name": "r²SCAN, from cells of slightly less and more volume with the shape and atoms relaxed, at 0 K", "program": "dft", "known_error": "In our tests of r²SCAN on nine mostly stiff crystals without moments, the gap's dE/d ln V was on average 1.0 eV from the measured one and its dE/dP 7 meV per GPa, though a soft crystal's error per GPa can be many times that."}, "caution": "The crystal's structure or ground state is in some doubt; see the notes after the results.", "values": {"gap_slope_with_pressure_meV_per_GPa": -21.5, "gap_slope_with_log_volume_eV": 1.8, "least_direct_gap_slope_with_log_volume_eV": 1.9, "hydrostatic_bulk_modulus_GPa": 83.7}, "measured": ["Measured: bulk modulus 91 GPa (powder, synchrotron X-ray diffraction in a diamond anvil cell).", "Measured on Si (Fd-3m): pressure slope of the gap -14.3 meV/GPa (indirect).", "Measured on Si (Fd-3m): pressure slope of the gap -14.1 meV/GPa (indirect)."], "structure": {"cell": {"a": 3.83, "b": 10.719, "c": 12.685}, "sites": [["Si", "8f", 0, 0.0287, 0.0906], ["Si", "8f", 0, 0.2427, 0.0549], ["Si", "8f", 0, 0.4287, 0.1573]], "relaxed_in": "r²SCAN", "starting_structure": "a calculated one from the Materials Project"}, "ground_state": {"method": "r²SCAN", "program": "dft", "energy_above_hull_meV_per_atom": 110, "band_gap_eV": 0.7, "magnetic_order": "none"}, "notes_on_the_results": {"notes": ["With 2% less and more volume (steps of 0.02 in ln V), and the shape and atoms relaxed, the pressure changes by +1.74 and −1.60 GPa, which is a bulk modulus of 83.7 GPa. Each 1% of volume changes a by 0.35%, b by 0.26% and c by 0.39%.", "The r²SCAN gap changes by −37 meV when squeezed and by +35 meV when stretched, so dE/d ln V is 1.80 eV and dE/dP is −21.5 meV per GPa.", "The least direct gap changes by −39 meV when squeezed and by +37 meV when stretched, so its dE/d ln V is 1.90 eV and its dE/dP is −22.7 meV per GPa.", "The remaining notes are on the crystal's structure and ground state.", "Another structure of this formula, a measured one (COD 4104917) in space group Fd-3m, lies 110 meV per atom below the crystal.", "At its size, the gap in r²SCAN is typically 20 to 40% too narrow, by our tests, and can be under half the real one."]}, "run_times": {"this_property": ["r²SCAN relaxation in a fixed cell, 6 runs (12 atoms, 180 k-points): from 5 s (2 steps) to 16 s (4 steps) on 16 vCPUs (AMD EPYC), summing to 60 s.", "r²SCAN single point with band energies, 3 runs (12 atoms, 96 k-points, bands at 33 k-points): 12 to 14 s each on 4 vCPUs (Intel Xeon), summing to 38 s.", "Together these used 19 vCPU-minutes."]}}